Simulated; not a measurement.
{"formula": "V4Cr3Ni", "space_group": "Pmmm", "property": "relaxed structure and formation energy", "method": {"name": "r²SCAN", "program": "dft", "known_error": "On magnetic metals in our tests, it missed measured formation enthalpies by 0.08 eV per atom and volumes by 2% on average. Its competing phases and elements may have used any of our builds. Put on one zero, their energies agreed within 0.13 meV per atom in nine of ten, but about one magnetic run in fifty ended in another state."}, "notes": ["A learned potential took the relaxation's first steps, and DFT finished it. No distortion of lower symmetry was looked for, except any that an order of spins or orbitals brings, so the crystal may be unstable against one.", "The hull is built from a list of measured and predicted phases of these elements, in the same method. Most of those were relaxed by a learned potential and then loosely by DFT, which in a few left the potential's cell as it was.", "In our tests the cohesive energies of 22 transition metals missed by 0.4 eV per atom on average, and a compound carries its elements' errors in proportion.", "The states at the Fermi level are averaged over about 0.1 eV.", "A label such as V1 counts that element's sites, in the structure's order.", "The formation energy is relative to bcc V, antiferromagnetic bcc Cr and ferromagnetic fcc Ni.", "Our list of phases has no other structure of this formula, so none was compared.", "r²SCAN puts the magnetic metals Cr, Fe and Co too low in energy beside many of their compounds, so one that has been made can seem unstable, most of all where that element is among its competing phases. In our tests, the formation energies of CoSb, Co₂P, Zr₂Co, HfCo₂, FeGe, FeSi and Cr₃Si lay about 0.1 to 0.2 eV per atom above measured ones, but those of Pt's alloys with Cr or Fe (CrPt₃, FePt, FePt₃ and Fe₃Pt) lay about as far below.", "r²SCAN can give a metal moments that are too large, or that the real one lacks, and can choose the wrong order."], "values": {"formation_energy_eV_per_atom": -0.04, "energy_above_hull_meV_per_atom": 44, "cohesive_energy_eV_per_atom": 4.27, "band_gap_eV": 0.0, "states_at_fermi_level_per_eV_per_atom": 0.67, "unenhanced_sommerfeld_coefficient_mJ_per_K2_per_mol_of_atoms": 1.57, "density_g_per_cm3": 6.89, "volume_Å3_per_atom": 12.6, "magnetic_order": "ferrimagnetic", "kind_of_order_is_decided_in_this_method": true, "net_moment_μB_per_formula_unit": 0.41, "dimensions_of_bonding": 3, "is_polar": false, "nearest_neighbours_Å": {"V–Cr": 2.51, "V–Ni": 2.53}, "neighbours": {"V1": "8 Cr (4 at 2.54 and 4 at 2.57 Å) and 6 V (4 at 2.92 and 2 at 2.97 Å)", "V2": "4 Cr at 2.51 Å, 4 Ni at 2.54 Å and 6 V (4 at 2.91 and 2 at 2.97 Å)", "V3": "2 Ni at 2.53 Å, 6 Cr (4 at 2.54 and 2 at 2.55 Å) and 6 V (2 at 2.91, 2 at 2.92 and 2 at 2.97 Å)", "Cr1": "8 V (4 at 2.54 and 4 at 2.55 Å) and 6 Cr (4 at 2.94 and 2 at 2.97 Å)", "Cr2": "8 V (2 at 2.51, 4 at 2.54 and 2 at 2.57 Å), 2 Ni at 2.89 Å and 4 Cr (2 at 2.94 and 2 at 2.97 Å)", "Ni": "8 V (4 at 2.53 and 4 at 2.54 Å), 4 Cr at 2.89 Å and 2 Ni at 2.97 Å"}, "lowest_mixture_of_other_formulas": [{"formula": "V3Ni", "space_group": "Pm-3n", "share_of_atoms": 0.5, "formation_energy_eV_per_atom": -0.17, "structure_is_from": "the Materials Project"}, {"formula": "Cr", "share_of_atoms": 0.375}, {"formula": "V", "share_of_atoms": 0.125}], "energy_above_that_mixture_meV_per_atom": 44}, "structure": {"cell": {"a": 2.966, "b": 4.121, "c": 8.246}, "sites": [["V", "1a", 0, 0, 0], ["V", "1c", 0, 0, 0.5], ["V", "2r", 0, 0.5, 0.2511], ["Cr", "1f", 0.5, 0.5, 0], ["Cr", "2s", 0.5, 0, 0.2545], ["Ni", "1h", 0.5, 0.5, 0.5]], "relaxed_in": "r²SCAN", "before_relaxation": {"source": "a calculated one from the Alexandria database", "space_group": "Pmmm", "cell": {"a": 2.928, "b": 4.137, "c": 8.142}, "sites": [["V", "1a", 0, 0, 0], ["V", "1c", 0, 0, 0.5], ["V", "2r", 0, 0.5, 0.245], ["Cr", "1f", 0.5, 0.5, 0], ["Cr", "2s", 0.5, 0, 0.2564], ["Ni", "1h", 0.5, 0.5, 0.5]]}}, "run_times": {"relaxation_and_ground_state": ["The learned potential PET-OMat, first guess at the structure, which DFT may not use (8 atoms): 7 s on 4 vCPUs (AMD EPYC).", "r²SCAN single point, 2 runs (8 atoms, spin-polarised): 35 s (96 k-points) and 4.2 min (378 k-points, light settings) on 4 vCPUs (AMD EPYC).", "r²SCAN relaxation, 6 runs (spin-polarised): from 21 s (8 atoms, 420 k-points, 6 steps) to 1.8 min (16 atoms, 216 k-points, 4 steps) on 16 vCPUs (AMD EPYC), summing to 5.4 min.", "r²SCAN single point, 50 runs (8 atoms, light settings): from 14 s (440 k-points) to 47 s (440 k-points, spin-polarised) on 4 vCPUs (AMD EPYC), summing to 24 min.", "r²SCAN single point, 17 runs (spin-polarised): from 11 s (8 atoms, 840 k-points) to 72 s (16 atoms, 240 k-points, light settings) on 16 vCPUs (AMD EPYC), summing to 6.8 min.", "r²SCAN single point with band energies (8 atoms, 840 k-points, bands at 350 k-points, spin-polarised): 18 s on 16 vCPUs (AMD EPYC).", "Together these used 5.2 vCPU-hours."]}}